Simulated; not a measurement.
{"formula": "Ba3PdGa2", "space_group": "C2/c", "property": "relaxed structure and formation energy", "method": {"name": "r²SCAN", "program": "dft", "known_error": "On alloys and other crystals with few anions or none in our tests, it missed measured formation enthalpies by 0.05 eV per atom and volumes by 1.5% on average. Its competing phases and elements may have used any of our builds. Put on one zero, their energies agreed within 0.13 meV per atom in nine of ten, but about one magnetic run in fifty ended in another state."}, "notes": ["A learned potential took the relaxation's first steps, and DFT finished it. No distortion of lower symmetry was looked for, except any that an order of spins or orbitals brings, so the crystal may be unstable against one.", "The hull is built from a list of measured and predicted phases of these elements, in the same method. Most of those were relaxed by a learned potential and then loosely by DFT, which in a few left the potential's cell as it was.", "In our tests the cohesive energies of 22 transition metals missed by 0.4 eV per atom on average, and a compound carries its elements' errors in proportion.", "The states at the Fermi level are averaged over about 0.1 eV.", "A label such as Ba1 counts that element's sites, in the structure's order.", "The formation energy is relative to bcc Ba, fcc Pd (ferromagnetic in r²SCAN, unlike the real metal; the moments lower that metal by about 10 meV per Pd atom) and α-Ga.", "Our list of phases has no other structure of this formula, so none was compared."], "structure": {"cell": {"a": 10.732, "b": 11.032, "c": 7.062, "beta": 104.57}, "sites": [["Ba", "4e", 0, 0.0896, 0.25], ["Ba", "8f", 0.1589, 0.3932, 0.0604], ["Pd", "4e", 0, 0.7911, 0.25], ["Ga", "8f", 0.1692, 0.2891, 0.584]], "relaxed_in": "r²SCAN", "before_relaxation": {"source": "a guess, made by putting other elements into another crystal's structure, and relaxing or resizing it with learned potentials", "space_group": "C2/c", "cell": {"a": 10.799, "b": 10.803, "c": 7.083, "beta": 103.1}, "sites": [["Ba", "4e", 0, 0.0869, 0.25], ["Ba", "8f", 0.1588, 0.3948, 0.0634], ["Pd", "4e", 0, 0.7841, 0.25], ["Ga", "8f", 0.1686, 0.2818, 0.582]]}}, "values": {"formation_energy_eV_per_atom": -0.521, "energy_above_hull_meV_per_atom": 15, "cohesive_energy_eV_per_atom": 3.17, "band_gap_eV": 0.0, "states_at_fermi_level_per_eV_per_atom": 0.47, "unenhanced_sommerfeld_coefficient_mJ_per_K2_per_mol_of_atoms": 1.11, "density_g_per_cm3": 5.4, "volume_Å3_per_atom": 33.72, "magnetic_order": "none", "dimensions_of_bonding": 3, "is_polar": false, "nearest_neighbours_Å": {"Ga–Ga": 2.49, "Pd–Ga": 2.55, "Ba–Pd": 3.16}, "neighbours": {"Ba1": "3 Pd (1 at 3.29 and 2 at 3.77 Å), 4 Ga (2 at 3.40 and 2 at 3.70 Å) and 6 Ba (2 at 4.05, 2 at 4.13 and 2 at 4.17 Å)", "Ba2": "2 Pd at 3.16 and 3.74 Å, 5 Ga at 3.38 to 3.85 Å and 6 Ba at 3.92 to 4.24 Å", "Pd": "2 Ga at 2.55 Å (139° apart) and 7 Ba (3 at 3.16 to 3.29 and 4 at 3.74 to 3.77 Å)", "Ga": "1 Ga at 2.49 Å, 1 Pd at 2.55 Å (Ga–Ga–Pd 139°) and 7 Ba at 3.38 to 3.85 Å"}, "lowest_mixture_of_other_formulas": [{"formula": "Ba8Ga7", "space_group": "P2_13", "share_of_atoms": 0.5, "formation_energy_eV_per_atom": -0.468, "structure_is_from": "the Materials Project"}, {"formula": "BaPdGa", "space_group": "P2_13", "share_of_atoms": 0.3, "formation_energy_eV_per_atom": -0.705, "structure_is_from": "Alexandria"}, {"formula": "Ba2Pd", "space_group": "R3m", "share_of_atoms": 0.2, "formation_energy_eV_per_atom": -0.452, "structure_is_from": "OQMD"}], "energy_above_that_mixture_meV_per_atom": 15}, "notes_on_the_results": {"notes": ["The relaxed crystal is itself among the listed phases, one built by analogy with a form of Ba₃CuGa₂.", "No lower state came from starting with parallel or opposed spins."]}, "run_times": {"relaxation_and_ground_state": ["The learned potential PET-MAD, first guess at the structure, which DFT may not use (12 atoms): 10 s on 4 vCPUs (AMD EPYC).", "r²SCAN single point, 2 runs (12 atoms): 16 s (80 k-points, light settings) and 35 s (30 k-points, spin-polarised) on 4 vCPUs (AMD EPYC).", "r²SCAN single point, 8 runs: from 11 s (12 atoms, 80 k-points, spin-polarised, light settings) to 26 s (24 atoms, 40 k-points, spin-polarised, light settings) on 16 vCPUs, summing to 2.1 min.", "r²SCAN relaxation (12 atoms, 120 k-points, 6 steps): 23 s on 16 vCPUs (AMD EPYC).", "r²SCAN single point with band energies (12 atoms, 120 k-points, bands at 189 k-points): 25 s on 16 vCPUs (AMD EPYC).", "Together these used 51 vCPU-minutes."]}}